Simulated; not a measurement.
{"film": "amorphous In–Ga–Zn oxide (In:Ga:Zn = 1:1:2)", "defect": "one added H", "method": "Plane-wave PAW DFT in VASP 6.6.1, with the potentials In_d, Ga_d_GW, Zn, O and H, at 450 eV, in a periodic amorphous cell of about 72 metal atoms, made self-consistent at the one k-point (¼, ¼, ¼). Each run begins with a rough one in PBEsol, which in a charged cell gives a BRMIX warning, as it starts from neutral atoms. Every run is a single point at a structure that r²SCAN relaxed in our DFT code, in a cell that a learned potential had quenched. A defect's structure is a minimum from a search about one site. It needn't be the lowest there, nor its charge the stable one. The cell has one defect for about 100 O, and a uniform background cancels any charge. Its O are matched to the perfect film's by the least movement, which also names any vacant site, and a distance from the defect is from the nearest of that site and its H. r²SCAN and LAK are meta-GGAs, and HSE06 is a screened hybrid. A quadrupole coupling, as NMR sees it, is C_Q = eQV_zz/h, where V_zz is the largest principal value in size of the electric field gradient at the nucleus, with the atoms at rest and no spin. η is that tensor's asymmetry, from 0 to 1, and near 1 the sign of C_Q means little. Q is 2.85783 for ²H, −25.58 for ¹⁷O, 772 for ¹¹⁵In, 107 for ⁷¹Ga and 122 for ⁶⁷Zn, in mb (Pyykkö, Mol. Phys. 116, 1328, 2018), the last good to 8%. The cores are frozen, so their polarisation is left out. The atoms described are any H, any hydroxyl's O, the nearest metal to any H on metal and, where electrons are trapped, the nearby metal or pair of metals whose spheres gain most s electrons in r²SCAN. Beside an H, those must also match the metals that hold the electrons in our DFT code. If that leaves no O or no metal, the most changed one is added, which is that within 4 Å whose 1s level the defect moves most, up or down. In, Ga and Zn count as bonded to O within 2.65, 2.35 and 2.5 Å, and to H within 2.45, 2.2 and 2.25, and H to O within 1.3.", "film's_making": "The film is modelled by 8 cubic, periodic and stoichiometric cells of 162 atoms, with no surface and no hydrogen of their own. A learned potential cooled each from a melt, at 30 K/ps from 1,900 to 700 K, at no pressure. Most compositions were cooled more slowly, but those like this one then tend to crystallise. r²SCAN relaxed the cells to zero pressure, though a cube keeps a shear stress of about 1 GPa, and aged them: it put a vacancy (neutral, and +2) or a proton at each O, or a hydride beside each metal atom, relaxed, undid that and relaxed again, and kept any form that was over 0.04 eV lower with no O–O or metal–metal bond. A wider search can still find lower ones. A sputtered or ALD film isn't made so, and its structure may differ.", "known_errors": "Against PySCF's r²SCAN with all electrons in 11 small molecules, the gradients at In, Ga and Zn were on average 10 to 12% too small with the usual potentials, and 2 to 4% with semicore ones, which free the next s and p shells. With either they were about 4% too small at O, and 3% too large at H. In four cells of amorphous InGaZnO₄, semicore potentials raised In's by 10%, Ga's by 9% and Zn's by 4%. No value here is corrected for that. In five defects' cells with the usual potentials, a cutoff of 600 eV or four k-points moved an element's in r²SCAN by under 1% on average. No larger cell was tried, and no second code has repeated a film.", "lab_check": "Against seven measured couplings of Zn, Ga and O in crystalline oxides and hydroxides, r²SCAN's median miss was 20%, which misses our bar of 15%, LAK's 20% and HSE06's 18%. r²SCAN's were 20 to 26% too small at three Ga, 43% at the one Zn, and up to 17% too large at three O. With semicore potentials, which we tried afterwards, its median miss was 18%. We found none at In or H, or in a film.", "series": "Quadrupole couplings: added H atoms in amorphous In–Ga–Zn oxide (In:Ga:Zn = 1:1:2)", "cell": {"name": "cell 7, site 139", "atoms_with_no_defect": "In18 Ga18 Zn36 O90", "side_Å": 12.91, "film's_density_g/cm³": 5.67}, "charge": "+1", "hydrogen_is": "a hydroxyl", "atoms_within_4_Å_of_the_defect_or_described_below,_by_their_numbers_in_this_cell,_xyz_in_Å": "H 162: 0.00 0.00 0.00; O 98: -0.65 -0.64 0.37; O 145: 1.40 0.85 -1.25; Ga 34: -2.20 -0.61 -0.78; Zn 60: -1.31 0.08 2.18; O 139: -1.67 0.82 -1.79; Ga 22: 2.36 -0.71 -1.11; Zn 54: 0.07 0.85 -2.70; In 12: -0.34 -2.85 -0.22; O 91: 1.35 -2.28 -1.22; Zn 69: -1.89 2.38 -0.48; O 119: -2.33 1.58 1.28; O 127: 0.30 0.65 3.07; O 110: -1.92 -2.11 -1.81; O 77: 3.53 -0.62 0.26; Zn 44: 2.60 2.36 -1.24; O 126: -0.48 3.58 -0.94; O 147: -2.25 -2.90 0.72; O 94: 0.18 -0.80 -3.78; O 95: -3.89 -0.28 -0.18; O 128: 0.74 3.36 1.89; Zn 57: 1.70 2.04 2.93; O 75: -1.41 -1.47 3.42", "nuclei": [{"nucleus": "²H of atom 162", "is": "a hydroxyl's H", "neighbours_(and_how_many_O_each_metal_has)": "nearest O at 0.982 and 2.07 Å; its O has Ga at 1.93 Å (4 O), Zn at 2.06 Å (4 O), In at 2.31 Å (6 O)", "C_Q_MHz": {"r²SCAN": 0.246, "LAK": 0.246, "HSE06": 0.247}, "η": {"r²SCAN": 0.01, "LAK": 0.01, "HSE06": 0.01}}, {"nucleus": "¹⁷O of atom 98", "is": "a hydroxyl's O", "neighbours_(and_how_many_O_each_metal_has)": "Ga at 1.93 Å (4 O), Zn at 2.06 Å (4 O), In at 2.31 Å (6 O); H at 0.982 Å", "from_the_defect_Å": 0.98, "in_the_perfect_film": "Ga at 1.82 Å (4 O), Zn at 1.90 Å (4 O), In at 2.10 Å (6 O)", "moved_from_there_Å": 0.18, "in_the_perfect_film_in_r²SCAN": {"C_Q_MHz": 4.42, "η": 0.2}, "C_Q_MHz": {"r²SCAN": -5.79, "LAK": -6.01, "HSE06": -5.82}, "η": {"r²SCAN": 0.1, "LAK": 0.12, "HSE06": 0.09}}, {"nucleus": "⁷¹Ga of atom 34", "is": "the most changed metal within 4 Å", "neighbours": "O at 1.83, 1.83, 1.83 and 1.93 Å; nearest metal Ga at 2.90 Å", "from_the_defect_Å": 2.41, "in_the_perfect_film": "O at 1.82, 1.83, 1.85 and 1.86 Å; nearest metal In at 2.91 Å", "moved_from_there_Å": 0.08, "in_the_perfect_film_in_r²SCAN": {"C_Q_MHz": -9.9, "η": 0.68}, "C_Q_MHz": {"r²SCAN": 18.1, "LAK": 18.3, "HSE06": 18.8}, "η": {"r²SCAN": 0.34, "LAK": 0.34, "HSE06": 0.34}}], "other_atoms_within_4_Å": {"columns": "the atom (and its neighbours), its distance from the defect in Å, C_Q in MHz in the perfect film in r²SCAN, the same here in r²SCAN, LAK and HSE06, and η here in r²SCAN", "rows": ["O 145 (GaZn2) 2.07 5.19 3.60 3.28 3.73 0.40", "Zn 60 (4 O) 2.54 -20.7 18.9 19.2 19.7 0.56", "O 139 (GaZn3) 2.58 -1.89 -2.02 -1.94 -2.13 0.31", "Ga 22 (4 O) 2.70 18.0 14.3 14.3 14.9 0.28", "Zn 54 (4 O) 2.83 -9.7 5.4 5.5 5.5 0.15", "In 12 (6 O) 2.88 247 -216 -215 -228 0.97", "O 91 (In2Ga) 2.92 4.52 4.80 4.44 5.05 0.23", "Zn 69 (4 O) 3.08 21.6 20.4 20.8 21.0 0.72", "O 119 (InGaZn2) 3.09 2.70 3.01 2.88 3.05 0.55", "O 127 (Zn4) 3.15 -2.11 -2.10 -2.03 -2.11 0.64", "O 110 (In2GaZn) 3.38 2.68 -2.87 -2.74 -2.93 0.46", "O 77 (InGaZn) 3.59 5.00 4.92 4.49 5.15 0.46", "Zn 44 (4 O) 3.72 24.7 22.0 22.6 22.6 0.70", "O 126 (GaZn2) 3.73 4.83 4.70 4.32 4.89 0.44", "O 147 (In3, was In4) 3.74 -4.05 -3.70 -3.43 -3.92 0.80", "O 94 (In2Zn2) 3.87 1.77 1.76 1.61 1.84 0.50", "O 95 (InGa2) 3.90 5.92 6.30 5.92 6.51 0.43", "O 128 (GaZn2) 3.93 5.44 5.38 4.97 5.60 0.47", "Zn 57 (4 O) 3.95 24.8 24.4 24.9 24.9 0.50", "O 75 (In2Zn2) 3.98 -2.21 2.14 1.93 2.25 0.51"]}, "run_times": ["r²SCAN ground state, with core levels and field gradients, in VASP, 2 runs (162 to 163 atoms): 539 to 710 s each on 16 vCPUs (AMD EPYC, Intel Xeon).", "LAK ground state, with core levels and field gradients, in VASP (163 atoms): 825 s on 16 vCPUs (AMD EPYC).", "HSE06 ground state, with core levels and field gradients, in VASP (163 atoms): 3,416 s on 16 vCPUs (Intel Xeon)."]}